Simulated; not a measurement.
{"formula": "Ca3GeO", "space_group": "Pnma", "property": "core-level binding energy in X-ray photoemission", "of": {"line": "O 1s"}, "method": {"name": "HSE06 without the valence electrons' spin–orbit coupling, with a core electron taken out of one atom in a supercell of 40 atoms, and the valence electrons relaxed (ΔSCF)", "program": "dft", "known_error": "In our tests without moments, this calculation in HSE06 missed 25 measured lines of B to Ti by 0.45 eV on average, mostly on the low side."}, "notes": ["The hole leaves the supercell charged. The DFT code adds 0.17 eV for its periodic images, with the electrons' permittivity of 12.9 to 13.0 that it gives in r²SCAN.", "Counted from the valence band's top, an energy tells as much of that top as of the atom's charge, and a spectrum that is counted from the Fermi level would lie higher.", "The energies are the calculation's own, with no measured line to set their scale. In the supercell, the DFT code's search for a lower state of the electrons was off. Satellites, vibrations and surfaces are left out."], "caution": "The crystal's structure or ground state is in some doubt; see the notes after the results.", "values": {"binding_energy_from_the_valence_band_top_eV": 529.66, "counted_from": "the valence band's top"}, "structure": {"cell": {"a": 6.649, "b": 9.413, "c": 6.669}, "sites": [["Ca", "4c", 0.002, 0.25, 0.0384], ["Ca", "8d", 0.2353, 0.0195, 0.7353], ["Ge", "4c", 0.4934, 0.25, -0.0011], ["O", "4a", 0, 0, 0]], "relaxed_in": "r²SCAN", "starting_structure": "a measured one from the Crystallography Open Database"}, "ground_state": {"method": "r²SCAN", "program": "dft", "energy_above_hull_meV_per_atom": 0, "magnetic_order": "none"}, "notes_on_the_results": {"notes": ["The same calculation in plain r²SCAN gives 530.54 eV. Part of that difference is the core's own, and alike in all of the element's crystals.", "The remaining notes are on the crystal's structure and ground state.", "In r²SCAN, a gap as narrow as this crystal's is often half the real one, or less."]}, "run_times": {"this_property": ["HSE06 single point (20 atoms, 32 k-points): 46 s on 16 vCPUs (AMD EPYC).", "r²SCAN DFPT permittivity and Born charges with their ground state (20 atoms, 90 k-points, 648-point k-mesh for the density and further k-points of its own for the field's response): 7.5 min on 16 vCPUs (AMD EPYC).", "pydefect, image-charge correction: 2 s on 4 vCPUs (AMD EPYC).", "HSE06 ΔSCF core-level binding energy from a ground state and a spin-polarised core-hole run (40 atoms, 16 k-points): 22 min on 32 vCPUs (Intel Xeon).", "r²SCAN single point (20 atoms, 32 k-points): 18 s on 4 vCPUs (AMD EPYC).", "r²SCAN ΔSCF core-level binding energy from a ground state and a spin-polarised core-hole run (40 atoms, 16 k-points): 77 s on 16 vCPUs (AMD EPYC).", "Together these used 14 vCPU-hours."]}}